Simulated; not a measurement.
{"formula": "FeS2", "space_group": "Pa-3", "property": "surface energy and band edges", "of": {"face": "(1 1 1)", "termination": "3 S, with S at 0.72 Å beneath it as cut"}, "method": {"name": "r²SCAN on a slab, with HSE06 for the band edges that are marked so", "program": "dft", "known_error": "In our tests on ten faces, ionisation energies were on average 0.4 eV off in HSE06 and 0.8 in r²SCAN, and up to 1.1 and 1.7 too low (MgO), and seven faces' affinities 0.3 and 0.4 eV off on average, and up to 0.9 and 1.2; the surface energy is untested."}, "notes": ["The slab has no spin, so any moment that Fe would take up at the face is left out.", "The band edges given are the crystal's own.", "Broken S–S bonds may be left dangling, and a face that rebonds can have a far lower energy and other band edges.", "The surface stress is rough: in our test on one face of a metal, it went from 0.8 to 1.9 N/m with the mesh and the thickness.", "The cut breaks 11.9 Fe–S (2.26 Å) and 7.9 S–S (2.15 Å) bonds per nm², for the two new faces together.", "The slab is bare and stoichiometric. A learned potential (PET-OMat) chose its cut and starting positions, from which r²SCAN relaxed it, with its middle held. A reconstruction may have been missed.", "The remaining notes are on the crystal's structure and ground state.", "A real form can lie above another if it is made at high pressure or temperature. DFT can also misrank two forms, as r²SCAN puts rutile above anatase, and hcp Co above bcc."], "caution": "Some of these results are doubtful; see the notes after them.", "structure": {"cell": {"a": 5.403}, "sites": [["Fe", "4a", 0, 0, 0], ["S", "8c", 0.385, 0.385, 0.385]], "relaxed_in": "r²SCAN", "starting_structure": "a measured one from the Crystallography Open Database", "slab": {"atoms": 72, "thickness_A": 18.7, "surface_cell": {"a": 7.64, "b": 7.64, "gamma": 60.0}}}, "values": {"surface_energy_J_per_m2": 1.82, "ionisation_energy_eV": 6.55, "electron_affinity_eV": 5.63, "ionisation_energy_hse06_eV": 7.43, "electron_affinity_hse06_eV": 5.2, "work_function_eV": 5.89, "gap_at_face_eV": 0.0, "tensile_surface_stress_averaged_over_directions_N_per_m": 3.3, "outer_atoms_move_out_from_slab_middle_A": {"S": -0.19}}, "ground_state": {"method": "r²SCAN", "program": "dft", "energy_above_hull_meV_per_atom": 11, "magnetic_order": "none"}, "notes_on_the_results": {"notes": ["The face has states of its own at the Fermi level. Moments or a larger reconstruction could open a gap and lower the energy.", "The band edges in HSE06 rest on its gap for the crystal, of 2.23 eV. If this gap lies between the filled and the empty d levels of Fe, HSE06 may overstate it, since in pyrite it sets such levels over 1 eV farther apart than GW does (Zhang and Jiang, 2021, Front. Chem. 9, 747972).", "HSE06 was run on a mesh that is coarse for a slab with no gap, so its band edges are less sure.", "The remaining notes are on the crystal's structure and ground state.", "The crystal lies 11 meV per atom above another structure of this formula, a measured one (COD 9013067) in space group Pnnm.", "At its size, the gap in r²SCAN is typically 20 to 40% too narrow, by our tests, and can be under half the real one."]}, "run_times": {"this_property": ["The learned potential PET-OMat, first guess at the structure, which DFT may not use (12 atoms): 8 s on 4 vCPUs (AMD EPYC).", "The learned potential PET-OMat, screening and relaxations of candidate slabs, 3 runs (at most 128 atoms): from 71 s (1 face) to 5.3 min (8 faces) on 16 vCPUs (AMD EPYC), summing to 8.0 min.", "r²SCAN relaxation in a fixed cell, 8 runs (cell with vacuum): from 16 s (24 atoms, 25 k-points, 5 steps) to 90 s (60 atoms, 35 k-points, 4 steps) on 16 vCPUs (Intel Xeon), summing to 5.5 min.", "r²SCAN single point, 6 runs: from 14 s (24 atoms, 9 k-points, cell with vacuum) to 1.9 min (12 atoms, 1,344 k-points) on 4 vCPUs (Intel Xeon), summing to 4.0 min.", "r²SCAN single point, 6 runs: from 24 s (12 atoms, 1,360 k-points) to 2.4 min (60 atoms, 80 k-points, cell with vacuum) on 16 vCPUs (Intel Xeon), summing to 5.6 min.", "r²SCAN single point with band energies, 2 runs (cell with vacuum): 41 s (36 atoms, 36 k-points, bands at 28 k-points) and 3.5 min (60 atoms, 80 k-points, bands at 22 k-points) on 16 vCPUs (Intel Xeon).", "r²SCAN single point with band energies, 2 runs (12 atoms, bands at 1 k-point): 8 s (5×5×5 k-mesh) and 9 s (108 k-points) on 4 vCPUs (Intel Xeon).", "HSE06 single point with band energies (12 atoms, 5×5×5 k-mesh, bands at 1 k-point): 20 s on 16 vCPUs (AMD EPYC).", "HSE06 single point, 3 runs (cell with vacuum): from 35 s (24 atoms, 9 k-points) to 3.3 min (48 atoms, 9 k-points) on 16 vCPUs (Intel Xeon), summing to 6.8 min.", "Together these used 8.4 vCPU-hours.", "These runs were for 3 cuts of its faces together."]}}